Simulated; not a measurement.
{"formula": "La2YAuTe5", "space_group": "Cmc2_1", "property": "refractive index and optical absorption", "method": {"name": "r²SCAN+rVV10 by independent particles, moved to HSE06's gap, without excitons, local fields, phonons or spin–orbit coupling", "program": "dft", "known_error": "In our tests on 54 crystals with direct gaps over 1.2 eV, it missed the refractive index measured below the gap by 3% on average, while Abbe numbers were about a quarter too high, and absorption near the edge was often only half the measured."}, "notes": ["The remaining notes are on the crystal's structure and ground state.", "The ground state's band edges weren't searched for again with spin–orbit coupling, so its gap with that may be too wide. The ground state's two gaps alone don't show whether spin–orbit coupling has inverted the bands.", "Without spin–orbit coupling, a narrow gap in r²SCAN+rVV10 of a compound of Sb, Te, Hg or Tl can be too wide as well as too narrow."], "caution": "Some of these results are doubtful; see the notes after them.", "structure": {"cell": {"a": 4.397, "b": 19.082, "c": 13.211}, "sites": [["La", "4a", 0, 0.1141, 0], ["La", "4a", 0, 0.1225, 0.378], ["Y", "4a", 0, 0.1889, 0.6788], ["Au", "4a", 0, 0.4278, 0.2328], ["Te", "4a", 0, 0.0386, 0.6217], ["Te", "4a", 0, 0.2904, 0.0184], ["Te", "4a", 0, 0.3043, 0.3454], ["Te", "4a", 0, 0.3533, 0.687], ["Te", "4a", 0, 0.4996, 0.9134]], "relaxed_in": "r²SCAN+rVV10", "starting_structure": "a calculated one from the Alexandria database"}, "values": {"refractive_index_at_long_wavelengths": 3.55, "electronic_permittivity": 12.6, "refractive_index_at_589_nm": 3.98, "refractive_index_at_589_nm_by_polarisation": {"along a": 3.91, "along b": 3.97, "along c": 4.06}, "birefringence_at_long_wavelengths": 0.184, "birefringence_at_589_nm": 0.157, "abbe_number": null, "onset_of_direct_absorption_at_1_per_μm_eV": 0.89, "onset_above_band_gap_eV": 0.42, "onset_of_direct_absorption_at_10_per_μm_eV": 1.43, "direct_absorption_at_589_nm_per_μm": 17, "efficiency_of_an_ideal_solar_cell_0.5_μm_thick_by_direct_absorption_percent": 10.3}, "ground_state": {"method": "r²SCAN+rVV10", "program": "dft", "energy_above_hull_meV_per_atom": 30, "magnetic_order": "none"}, "notes_on_the_results": {"notes": ["Every transition is moved up by 0.28 eV, which makes the least direct gap 0.46 eV, as in HSE06. That is also its band gap.", "The transition across r²SCAN+rVV10's least direct gap, at Γ, is forbidden or nearly so: its Kane energy 2|p|²/m is under 0.01 eV. The first transition at that point whose mean Kane energy is 1 eV or more lies 2.25 eV higher.", "Direct absorption that is under 1 per μm, but can still matter in a thick piece, begins at the least direct gap of 0.46 eV.", "Some polarisation reaches 1 per μm at 0.80 eV, and at 1.11 eV all of them do, a spread of 0.31 eV. By axis, it is first reached at 0.80 eV along a, 1.11 eV along b and 1.00 eV along c.", "Up to 7 eV, the mean ε₂, smoothed by 0.1 eV, has peaks of 5.6 at 1.5 eV and 12 at 3.9 eV.", "Light of 589 nm lies above the direct gap, so the index there is the real part of a complex one, which we haven't tested and which can change fast with the wavelength. The mean index doesn't rise from 656 nm to 486, where it is 3.85 and 3.82, so it has no Abbe number.", "Sunlight (AM1.5G) offers 66.8 mA/cm² above the band gap of 0.46 eV, of which a film 500 nm thick on a mirror, with no reflection at its front, absorbs 54.4. With only the radiative loss of a perfect absorber with that gap, a film's efficiency would be 10.3%. That is as uncertain as the absorption near the edge.", "The shift exceeds the gap that it corrects, so the strength of the absorption near the edge is uncertain. If p, d or f levels of Au and Te form a band edge, spin–orbit coupling mixes them, which can brighten a weak or forbidden transition, though not one that parity forbids, and can shrink the spread between polarisations. r²SCAN+rVV10 misplaces the f levels of La, so the transitions from or to them are unreliable.", "Spin–orbit coupling, which is left out, narrows the least direct gap by 0.06 eV, and may move the onsets by as much.", "Spin–orbit coupling may invert these bands, which would make this spectrum's edge false.", "The onsets share the error of HSE06's gap. In our tests on 27 semiconductors to which it gave under 1 eV, HSE06 missed the measured gap by 0.2 eV on average."]}, "run_times": {"this_property": ["HSE06 single point with band energies, 2 runs (18 atoms, 24 k-points): 48 s (bands at 2 k-points) and 56 s (bands at 4 k-points) on 32 vCPUs (AMD EPYC).", "r²SCAN+rVV10 single point with independent-particle optics (18 atoms, 81 k-points, 287 bands, k·p interpolation between the k-points): 93 s on 16 vCPUs (AMD EPYC).", "r²SCAN+rVV10 single point with independent-particle optics (18 atoms, 81 k-points, 1 k-point for the optics, 82 empty bands): 48 s on 16 vCPUs (AMD EPYC).", "Together these used 93 vCPU-minutes."]}}